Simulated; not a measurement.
{"formula": "Cs2PdIrO6", "space_group": "P-3m1", "property": "Bader charges", "method": {"name": "r²SCAN, with Bader's analysis of the density", "program": "our DFT code", "known_error": "In our tests on over 100 crystals, our DFT code's and VASP's mean charges of an element differed by 0.01 e in the median, and by about 0.3 e at most, in perchlorates, where our DFT code's match a calculation with all the electrons."}, "notes": ["A Bader charge is not an oxidation state: in a salt it's usually smaller, and in an alloy it also counts how the atoms share the space.", "Our own script averages the atoms' charges, and gives any maximum of the density on a bond between two like atoms of a non-metal or metalloid to those atoms.", "The values leave out spin–orbit coupling.", "The remaining notes are on the crystal's structure and ground state.", "With spin–orbit coupling a gap in r²SCAN is usually too narrow, so it needn't be nearer the real one than the gap without.", "The magnetic orders were compared without spin–orbit coupling, which is strong on Ir, and can change which is lowest.", "r²SCAN can choose the wrong magnetic order, or give one to a crystal that really has none."], "caution": "The crystal's structure or ground state is in some doubt; see the notes after the results.", "values": {"mean_charges_e": {"Cs": 0.91, "Pd": 1.4, "Ir": 2.16, "O": -0.9}, "mean_basin_volumes_Å3": {"Cs": 35.2, "Pd": 11.7, "Ir": 11.0, "O": 15.4}}, "structure": {"cell": {"a": 6.362, "c": 5.287}, "sites": [["Cs", "2d", "1/3", "2/3", 0.2311], ["Pd", "1a", 0, 0, 0], ["Ir", "1b", 0, 0, 0.5], ["O", "6i", 0.1338, 0.8662, 0.7389]], "relaxed_in": "r²SCAN", "starting_structure": "a calculated one from the Alexandria database"}, "ground_state": {"method": "r²SCAN", "program": "our DFT code", "energy_above_hull_meV_per_atom": 6, "magnetic_order": "antiferromagnetic"}, "notes_on_the_results": {"notes": ["The remaining notes are on the crystal's structure and ground state.", "Without a U, the gap in r²SCAN of a compound with moments on an open d shell can be several times too narrow."]}, "run_times": {"this_property": ["Our DFT code, r²SCAN single point with Bader charges (20 atoms, 144 k-points, spin-polarised): 63 s on 16 vCPUs (Intel Xeon)."]}}